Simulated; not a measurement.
{"formula": "MoO3", "space_group": "Pna2_1", "property": "self-trapping of a carrier as a small polaron", "of": {"carrier": "electron"}, "method": {"name": "r²SCAN supercell at one k-point, searched from several distortions in PBEsol, with the carrier's self-interaction avoided by taking its energy from an orbital of the distorted, neutral cell and its forces from a run with a twentieth of it, and corrected for the cell's size", "program": "VASP 6.6.1, with our DFT code for the permittivities, and pydefect 0.10.1 for the correction", "known_error": "In 34 cases in oxides and halides, of which only three were free holes, it agreed with measurement on whether a carrier traps itself."}, "notes": ["A starting distortion around a single atom was calculated for Mo, and for no other element.", "The remaining notes are on the crystal's structure and ground state.", "The gap in r²SCAN is typically 20 to 30% too narrow, by our tests."], "caution": "Some of these results are doubtful; see the notes after them.", "values": {"trapping_energy_eV": 0.0}, "structure": {"cell": {"a": 5.587, "b": 5.423, "c": 7.163}, "sites": [["Mo", "4a", 0.0834, 0.006, 0], ["O", "4a", 0.0083, 0.9309, 0.2479], ["O", "4a", 0.1987, 0.2867, 0.4594], ["O", "4a", 0.2488, 0.271, 0.0362]], "relaxed_in": "r²SCAN", "starting_structure": "a calculated one from the Materials Project"}, "ground_state": {"method": "r²SCAN", "program": "our DFT code", "energy_above_hull_meV_per_atom": 0, "magnetic_order": "none"}, "notes_on_the_results": {"notes": ["The supercell has 64 atoms, and its images lie 10.6 Å apart. In that cell, at one mean-value k-point, away from Γ, VASP relaxed two starting distortions with PBEsol, and then with r²SCAN the lowest that stayed localised and the likeliest that didn't. In r²SCAN, at that k-point, the undistorted cell's lowest empty orbital is 82% on Mo and 18% on O, counting only what lies within spheres about the atoms, which would miss much of it if it is s-like.", "No self-trapped electron was found. Held on and around one Mo (one with 6 O neighbours), it costs 0.05 eV more than a free electron at the conduction-band bottom, and is on the verge of spreading out. So the trapping energy is given as 0, though that cost is within this method's error. A large polaron, wider than the cell, isn't ruled out.", "The remaining notes are on the crystal's structure and ground state.", "The crystal's relaxation began in space group Pc with 16 atoms in the primitive cell, and ended within 0.03 Å of the higher symmetry of space group Pna2_1."]}, "run_times": {"this_property": ["Our DFT code, r²SCAN single point (16 atoms, 48 k-points): 7 s on 4 vCPUs (AMD EPYC).", "Our DFT code, r²SCAN DFPT Γ-point phonons, permittivity and Born charges with their ground state (16 atoms, 72 k-points, further k-points of its own for the field's response): 53 s on 16 vCPUs (AMD EPYC).", "Our DFT code, r²SCAN DFPT Γ-point phonons with their ground state (16 atoms, 280 k-points): 2.0 min on 16 vCPUs (AMD EPYC).", "pydefect, finite-size charge corrections, 4 runs: 2 to 4 s each on 4 vCPUs (AMD EPYC), summing to 11 s."]}}